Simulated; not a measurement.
{"formula": "Co5Sn7", "space_group": "I4mm", "property": "magnetic moments under pressure", "method": {"name": "r²SCAN, from cells of slightly less and more volume with the shape and atoms relaxed, at 0 K", "program": "dft", "known_error": "In our tests of r²SCAN on three strongly magnetic metals, the net moment's fall with pressure was within 12% of the measured one in two of them, but three times too small in YFe₂, and in 29 crystals whose d ln m/d ln V was 1 or more, another meta-GGA found no magnetic order in half, and typically differed by a factor of two in the rest."}, "notes": ["The values leave out spin–orbit coupling.", "The remaining notes are on the crystal's structure and ground state.", "r²SCAN puts the magnetic metals Cr, Fe and Co too low in energy beside many of their compounds, so one that has been made can seem unstable, most of all where that element is among its competing phases. r²SCAN puts grey tin, the reference for Sn, about 0.1 eV per atom too far below white tin, the metal (against the real difference in Mehl et al., arXiv:2010.07168). So a metal's formation energy can be about 0.1 eV too high for each Sn atom, as our fit to measured intermetallics also finds, with a wide scatter. That changes its energy above the hull only where elemental Sn is a competing phase.", "r²SCAN can give a metal moments that are too large, or that the real one lacks, and can choose the wrong order."], "structure": {"cell": {"a": 8.245, "c": 6.248}, "sites": [["Co", "2a", 0, 0, 0], ["Co", "8d", 0.2335, 0, 0.3111], ["Sn", "2a", 0, 0, 0.5974], ["Sn", "4b", 0, 0.5, 0.0859], ["Sn", "8c", 0.2142, 0.2142, 0.986]], "relaxed_in": "r²SCAN", "starting_structure": "a calculated one from the Alexandria database"}, "values": {"log_moment_slope_with_log_volume": 5.11, "hydrostatic_bulk_modulus_GPa": 97.7}, "ground_state": {"method": "r²SCAN", "program": "dft", "energy_above_hull_meV_per_atom": 80, "magnetic_order": "antiferromagnetic"}, "notes_on_the_results": {"notes": ["With 2% less and more volume (steps of 0.02 in ln V), and the shape and atoms relaxed, in the same magnetic order, the pressure changes by +2.08 and −1.83 GPa, which is a bulk modulus of 97.7 GPa. Each 1% of volume changes a by 0.29% and c by 0.41%.", "The integral of the spin density's size, which is 0.41 μB per atom, changes by −10.95% when squeezed and by +9.49% when stretched, so d ln m/d ln V is 5.11."]}, "run_times": {"this_property": ["r²SCAN relaxation in a fixed cell, 5 runs (24 atoms, 200 k-points, spin-polarised): from 76 s (2 steps) to 2.2 min (4 steps) on 16 vCPUs (AMD EPYC), summing to 8.7 min."]}}